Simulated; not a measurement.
{"material": "amorphous Ge₁₃Se₅₅Te₃₂", "nominal_atomic_percent": {"Ge": 13.0, "Se": 55.0, "Te": 32.0}, "how_its_cells_were_made": "A learned potential (a NEP) cooled 6 melts of about 100 atoms (starting temperature 1200 K) at 0.7 K/ps, under 0.3 GPa, and another, PET-MAD, annealed them. VASP, in r²SCAN+rVV10 without spin, then relaxed each glass's atoms and volume at 0 K. The melts were cooled under a load, which was chosen to bring six trial glasses near their measured densities. So fast a quench leaves more disorder than a real glass has, and the composition may really crystallise or unmix.", "cell": "Number 5 of 6. One cell's values scatter about the glass's.", "atoms_in_the_cell": {"Ge": 13, "Se": 55, "Te": 32}, "structure": {"method": "A learned potential's quench, last relaxed in r²SCAN+rVV10 by our DFT code.", "cubic_cell_side_angstrom": 14.759, "positions_angstrom": {"Ge": [[0.76, 11.05, 0.85], [14.26, 9.45, 8.7], [0.15, 12.42, 7.94], [12.2, 4.62, 14.35], [14.19, 13.43, 11.22], [1.42, 5.18, 10.2], [1.0, 14.09, 13.85], [4.51, 14.59, 0.35], [3.97, 11.18, 2.06], [3.77, 3.31, 8.67], [11.12, 13.58, 2.46], [12.04, 11.08, 0.91], [0.47, 3.84, 1.28]], "Se": [[5.31, 1.87, 3.2], [14.67, 1.74, 6.24], [1.48, 10.79, 9.09], [5.81, 1.77, 0.93], [6.7, 11.06, 4.36], [14.21, 5.66, 2.47], [6.32, 5.92, 2.08], [13.76, 10.33, 14.17], [5.01, 2.44, 6.83], [14.24, 3.44, 13.95], [7.22, 2.06, 10.81], [3.26, 1.76, 10.4], [5.07, 5.15, 9.47], [2.78, 7.22, 10.25], [5.77, 11.49, 9.92], [5.73, 6.83, 5.95], [3.48, 0.6, 6.47], [12.86, 6.89, 14.45], [11.4, 4.86, 5.21], [11.79, 0.96, 3.02], [2.56, 10.39, 3.89], [12.5, 11.75, 3.17], [14.63, 14.45, 9.13], [8.97, 3.01, 9.42], [2.86, 4.2, 1.43], [13.86, 5.5, 10.73], [10.46, 12.76, 6.4], [12.26, 12.03, 11.18], [0.52, 13.36, 1.3], [2.99, 10.7, 14.71], [11.14, 13.16, 0.12], [6.02, 9.94, 2.36], [3.67, 5.96, 13.9], [8.57, 13.69, 5.23], [0.05, 7.48, 7.52], [10.67, 4.02, 12.63], [12.29, 3.74, 8.16], [7.12, 7.98, 10.02], [1.41, 12.45, 12.15], [8.82, 13.06, 2.97], [10.45, 9.34, 1.27], [0.58, 9.58, 2.64], [0.33, 1.85, 2.54], [13.03, 11.05, 7.42], [2.66, 0.98, 14.12], [7.83, 9.35, 13.74], [4.34, 13.49, 2.49], [5.51, 13.66, 13.2], [11.16, 4.22, 1.71], [1.32, 12.92, 5.95], [12.3, 1.79, 6.94], [10.68, 8.65, 10.38], [13.89, 0.38, 12.82], [2.55, 3.8, 11.75], [1.6, 4.13, 8.05]], "Te": [[3.75, 14.18, 8.71], [8.6, 4.22, 14.23], [9.32, 8.59, 4.54], [6.77, 4.18, 12.09], [1.61, 8.78, 11.9], [9.31, 1.23, 7.66], [2.22, 7.24, 4.32], [2.58, 2.77, 3.59], [10.5, 13.81, 10.49], [14.27, 14.37, 4.91], [8.74, 8.97, 7.27], [7.93, 13.36, 14.14], [6.52, 13.55, 8.67], [9.48, 11.91, 8.59], [1.28, 6.87, 13.9], [0.53, 5.02, 4.71], [9.84, 2.09, 1.36], [5.38, 4.83, 4.23], [2.57, 7.65, 6.99], [10.49, 7.98, 13.89], [13.21, 8.78, 11.03], [4.69, 11.3, 5.9], [11.76, 7.41, 4.77], [13.27, 3.04, 10.48], [8.81, 4.83, 4.91], [5.6, 9.56, 8.2], [4.65, 7.52, 1.03], [6.02, 8.21, 12.27], [11.24, 7.83, 7.96], [8.66, 2.09, 4.99], [8.72, 11.4, 12.45], [6.88, 5.18, 7.59]]}}, "density": {"method": "The volume that VASP's r²SCAN+rVV10 gave after the learned potential's quench.", "known_error": "It was about 4% under the measured density in 32 chalcogenide glasses and films.", "g_per_cm3": 4.84}, "thermal_conductivity": {"method": "Calculated by the harmonic theory of Allen and Feldman, in r²SCAN+rVV10 without spin, by our plane-wave PAW DFT code. That relaxed the cell's atoms again at its volume, to 0.003 eV/Å, and found its force constants by perturbation theory, at 300 eV and Γ. They were interpolated to 4×4×4 wavevectors, with the long-ranged forces of the Born charges. A mode's diffusivity sums its couplings to the others by the heat flux, and we gave that sum's delta function a Gaussian's standard deviation of 0.32 meV, which is four spacings of the lower half of the modes. The modes have Bose–Einstein statistics, and the structure is frozen at every temperature. Anharmonicity, the long free paths of sound waves, any electrons' heat and a film's interfaces are left out.", "known_error": "It usually reads low, and it failed its check on changes. For about 35 chalcogenide glasses and films at room temperature, it gave a median of about 0.75 of the measured value, and 0.6 to 1.15 for eight in ten. Most bulk selenides read about 0.7, as did Ge₂Sb₂Te₅, the best-measured film, while one laboratory's films and two Te-rich glasses mostly read high. It followed the changes among bulk Ge–Ga–Se glasses, but among like tellurides it did worse than assuming none. Other temperatures are unchecked, and many such glasses soften or crystallise below 600 K.", "at_300_k_w_per_m_k": 0.14, "along_x_y_and_z_at_300_k_w_per_m_k": [0.13, 0.147, 0.142], "by_temperature_w_per_m_k": {"100 K": 0.131, "150 K": 0.136, "200 K": 0.138, "250 K": 0.139, "300 K": 0.14, "400 K": 0.14, "500 K": 0.141, "600 K": 0.141}}, "dielectric_response": {"method": "Perturbation theory in r²SCAN+rVV10 by our DFT code, on one shifted k-point, with the ions' part from the harmonic modes at Γ. One soft mode can dominate that part in a cell.", "known_error": "These weren't checked against measurements, and defect levels in a quenched cell's gap can inflate them. In 99 chalcogenide cells the electronic constant was a median 6% above that of a method in VASP, and the static one 9%. In this cell, the program warned that the k-points may be too few for this response.", "electronic_dielectric_constant": 10.8, "static_dielectric_constant": 19.5, "mean_born_charges_e": {"Ge": 2.58, "Se": -0.95, "Te": 0.59}}, "run_times": ["r²SCAN+rVV10 relaxation, perturbation theory with a field and Allen–Feldman sums in our DFT code (100 atoms): 962 s on 16 vCPUs (AMD EPYC)."]}